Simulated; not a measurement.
{"property": "adsorption energy", "adsorbate": "SiMe3(OMe)", "adsorbate_name": "methoxytrimethylsilane", "adsorbate_formula": "C4H12OSi", "surface": "bare RuAl(110)", "series": ["Adsorption of trimethylsilyl compounds, Me3SiX, on bare RuAl(110), changing the group X", "Adsorption of SiMe3(OMe) on bare silicides and aluminides, changing the compound"], "definition": "The energy of the slab with one adsorbate, less those of the relaxed clean slab and the free adsorbate, so that a negative one means binding. It has no zero-point, thermal or spin–orbit term.", "method": "Plane-wave PAW DFT, with a dipole correction and Gaussian smearing of 0.2 eV, extrapolated to none. r²SCAN+rVV10 relaxed the slabs at a cutoff of 570 eV with a shifted 2×2 mesh, and their energies are single points with a Γ-centred 3×3 mesh. rev-vdW-DF2 and vdW-DF2 each relaxed the lowest structure and its references again, with no search of its own (so a looser form may be lower in it) and with the slab scaled to its own lattice, at 510 eV (570 for vdW-DF2). The free adsorbate is in a box, at Γ with 0.01 eV of smearing, relaxed from a conformer that the learned potential OrbMol chose. The DFT code's cutoffs are the middle of a smooth edge, and its single points have its search for lower electronic states. The slab's runs have no spin, though r²SCAN+rVV10 would lower the clean one's free energy at this smearing by 0.04 eV by making it magnetic, which is probably an artefact.", "slab": "The slab was cut from the bulk crystal, with 4 atomic layers. The lowest 2 are held at the bulk's places. Its cell has 32 Ru and 32 Al, and one adsorbate on one side, which is 1.00 per nm².", "search": "The learned potential PET-MAD with D3 and another learned potential proposed poses from 240 starts and 48 further moves. DFT took a few steps in 12 trials, and went on to relax 7. The search was for the whole molecule, and didn't look for its reactions, whose products may lie much lower. Starts were put in contact, so a barrier may lie between the gas and a structure here.", "known_errors": "Against 16 measured energies of NH₃ and small organic molecules on Cu, Ag, Au and Pt, r²SCAN+rVV10 failed our check. It missed them by 0.22 eV on average (31% of their mean), always binding too strongly, and changes between like cases by 0.22 eV (42%). The other methods' errors in the energies were 11% in rev-vdW-DF2, 34% in vdW-DF2 and 55% in RPBE (4 cases). None of those adsorbates had Si. Against the RPA on its own structures, on Cu, Ru, Mo and TiN, r²SCAN+rVV10 bound molecules more strongly by 0.42 eV on average (44%, in 38 cases), and atoms and radicals by 0.45 eV (12%, in 17). rev-vdW-DF2 did so by 21% and 13%. In 70 random cases, two searches that were at least as thorough as this one differed by over 0.05 eV in five (by up to 1.2 eV, or about 50%), and in a sixth only one of them found a minimum with the molecule whole. So a lower structure is missed in a few per cent or more. In 25 cases, 1.3 to 2 times the area moved the energy by 0.02 eV on average (1%), and 0.19 at most. On ten metallic faces two more held layers moved CO's and O's energies by 0.06 eV on average (2%), and by 0.13 at most.", "adsorption_energy_eV": {"r²SCAN+rVV10": -1.04, "rev-vdW-DF2": -0.85, "vdW-DF2": -0.58}, "agreement": "The 3 functionals agree on the sign. They span 0.46 eV, or 44% of r²SCAN+rVV10's value.", "lower_product_from_another_start": {"about": "So in r²SCAN+rVV10 the whole adsorbate is at best metastable. The barrier to this wasn't calculated and may be high, and other products may lie lower.", "binding": "It is split into C3H9OSi (bonded to the surface's Al and Ru) and CH3 (bonded to the surface's Al and Ru). Within the adsorbate 1 C–O bond opened.", "energy_from_the_same_zero_eV": {"r²SCAN+rVV10": -2.47, "rev-vdW-DF2": -2.19, "vdW-DF2": -1.55}}, "log10_of_the_desorption_rate_per_s": {"about": "Only an estimate, which takes the binding energy for the barrier. Its prefactor of 1e16 per second is assumed, and could be off by two or three powers of ten. Each 0.1 eV of error in the energy is about another, and r²SCAN+rVV10 mostly binds too strongly, so the true rate is probably higher, and may lie outside the range. A reaction may come first.", "150 °C": {"r²SCAN+rVV10": 4, "range_over_the_functionals": [4, 9]}, "300 °C": {"r²SCAN+rVV10": 7, "range_over_the_functionals": [7, 11]}}, "in_r²SCAN+rVV10": {"geometry": {"about": "A bond here is a distance within 0.4 Å of the sum of two covalent radii, or 0.3 Å with H.", "binding": "Its O is bonded to 1 Ru of the surface.", "bonds_to_the_surface": {"adsorbate O (which had bonds to 1 C and 1 Si) to surface Ru": {"ang": [2.34], "bond_index_ICOBI": [0.16]}}, "height_of_its_lowest_O_over_the_outermost_Al_and_Ru_ang": 2.44, "its_most_changed_bonds_free_and_adsorbed_ang": {"Si–O": [[1.653, 1.695]], "C–H": [[1.092, 1.117], [1.096, 1.102], [1.092, 1.094], [1.093, 1.095]], "C–O": [[1.413, 1.435]]}, "angles_free_and_adsorbed_deg": {"at its bonded O": [[122.8], [116.1]]}, "largest_move_in_the_slab_but_for_H_ang": {"Ru": 0.12}, "shortest_distance_to_its_periodic_images_ang": 5.38}, "parts_of_the_energy_eV": {"straining_the_slab": 0.06, "straining_the_adsorbate": 0.13, "between_its_periodic_images_without_the_slab": 0.0, "joining_the_two_in_those_shapes": -1.23}, "rVV10's_term_within_the_whole_eV": -0.5, "bader_charges_e": {"net_on_the_adsorbate's_atoms": -0.02, "at_its_closest_bonds_before_and_after": {"adsorbate O (which had bonds to 1 C and 1 Si)": [-1.42, -1.39], "surface Ru": [-1.84, -1.58]}}, "dipole_of_the_free_adsorbate_debye": 0.98, "work_function_clean_and_covered_eV": [4.82, 3.6], "d_band_centre_of_the_clean_site_from_the_fermi_level_eV": {"Ru": -0.92}, "other_relaxed_structures": [{"binding": "Its H is near enough to the surface's Ru for a long or partial bond.", "closest_bonds": ["adsorbate H (which had bonds to 1 C) to surface Ru, 2.08 Å"], "energy_from_the_same_zero_eV": -0.89}], "structure": {"about": "In Å, from the slab's nearest atom, with z along the outward normal.", "cell_ang": [[11.907, 0.0, 0.0], [-5.954, 8.42, 0.0], [0.0, 0.0, 27.0]], "adsorbate": ["Si -2.01 -0.43 3.51", "C -2.33 0.55 5.07", "H -1.50 0.41 5.76", "H -3.24 0.26 5.59", "H -2.39 1.62 4.84", "C -2.13 -2.26 3.82", "H -1.89 -2.83 2.92", "H -1.42 -2.56 4.60", "H -3.13 -2.55 4.14", "C -0.35 0.06 2.85", "H 0.43 -0.11 3.61", "H -0.31 1.11 2.58", "H -0.04 -0.59 2.00", "C -4.53 0.16 2.91", "O -3.21 -0.01 2.39", "H -5.26 -0.16 2.14", "H -4.71 1.22 3.14", "H -4.69 -0.45 3.80"], "nearest_atoms_of_the_slab": ["Ru 0.00 0.00 0.00", "Ru -5.95 0.00 -0.06", "Ru -3.01 0.00 0.06", "Al -1.50 -2.10 -0.10", "Al 1.49 -2.11 -0.06", "Al -4.47 -2.13 -0.09", "Al -1.50 2.11 -0.09", "Al -4.47 2.13 -0.09", "Al 1.49 2.11 -0.06", "Ru -2.98 -4.22 -0.06", "Al -7.44 -2.10 -0.05", "Ru 2.98 0.00 -0.05", "Ru -0.01 -4.21 -0.07", "Al -7.44 2.10 -0.05"]}}, "as_the_other_functionals_relaxed_it": {"rev-vdW-DF2": {"lattice_longer_by_percent": 0.5, "bond_from_its_O_to_Ru_ang": 2.38}, "vdW-DF2": {"lattice_longer_by_percent": 2.7, "binding": "Its H is near enough to the surface's Ru for a long or partial bond.", "distance_from_its_H_to_Ru_ang": 2.42}}, "orbital_levels_from_the_vacuum_eV": {"about": "An empty level within 1.2 eV of the vacuum is left out.", "r²SCAN+rVV10": {"free_adsorbate": {"highest_filled": -6.44}}}, "runs_below": "They are those on the slab with its adsorbate, and any that ran out of memory. The references' had like inputs, and are left out with their warnings. The first steps were stopped after six on purpose, which the DFT code can call a failure.", "run_times": ["relaxations with a learned potential, and not DFT (82 atoms): 55 s on one shared H100.", "search for poses with the learned potential PET-MAD-S 1.6.0 and D3 (82 atoms): 645 s on 16 vCPUs (Intel Xeon).", "r²SCAN+rVV10 first steps from several poses in the DFT code, 4 runs (82 atoms): 228 to 1,178 s each on 8 vCPUs (AMD EPYC, Intel Xeon).", "r²SCAN+rVV10 relaxation, 7 runs (82 atoms): 165 to 1,090 s each on 8 vCPUs (AMD EPYC, Intel Xeon).", "r²SCAN+rVV10 single point, 4 runs (82 atoms): 212 to 535 s each on 8 vCPUs (AMD EPYC).", "rev-vdW-DF2 relaxation, 2 runs (82 atoms): 371 to 387 s each on 8 vCPUs (AMD EPYC, Intel Xeon).", "rev-vdW-DF2 single point, 2 runs (82 atoms): 70 to 114 s each on 8 vCPUs (AMD EPYC, Intel Xeon).", "vdW-DF2 relaxation, 2 runs (82 atoms): 503 to 522 s each on 8 vCPUs (AMD EPYC).", "vdW-DF2 single point, 2 runs (82 atoms): 78 to 96 s each on 8 vCPUs (AMD EPYC)."]}